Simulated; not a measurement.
{"formula": "Li2PtP2", "space_group": "P4/mbm", "property": "electric field gradients and quadrupole couplings", "method": {"name": "r²SCAN", "program": "dft", "known_error": "In our tests on 74 crystals, 83 quadrupole couplings of various elements lay typically 10% from the measured ones, and within 25% four times in five, though small ones can be far off."}, "notes": ["The gradients are for atoms at rest. Vzz is the tensor's principal value of largest size. A coupling is the size of eQVzz/h, for the isotope's tabulated quadrupole moment Q (Stone, IAEA, INDC(NDS)-0833, 2021).", "Spin–orbit coupling is left out, which can move the gradients at and beside Pt. In our tests it moved some heavy elements' by next to nothing, and Bi's in Bi₂Se₃ by over half."], "caution": "Some of these results are doubtful; see the notes after them.", "structure": {"cell": {"a": 5.974, "c": 4.186}, "sites": [["Li", "4g", 0.1771, 0.6771, 0], ["Pt", "2b", 0, 0, 0.5], ["P", "4h", 0.3696, 0.8696, 0.5]], "relaxed_in": "r²SCAN", "starting_structure": "a calculated one from the Alexandria database"}, "values": {"sites": {"Li": {"Vzz_1e21_V_per_m2": -0.01}, "Pt": {"Vzz_1e21_V_per_m2": null}, "P": {"Vzz_1e21_V_per_m2": -7.73, "asymmetry": 0.96}}}, "ground_state": {"method": "r²SCAN", "program": "dft", "energy_above_hull_meV_per_atom": 58, "magnetic_order": "none"}, "notes_on_the_results": {"notes": ["In 10²¹ V/m², Vzz comes out as +1.88 (asymmetry 0.00) at Pt. That isn't given as a value, since it's what is left of large parts that cancel, on which our codes have disagreed.", "At P, a coarser mesh of k-points may change the gradient by up to a quarter, or by 0.04 × 10²¹ V/m² where it is small.", "At Li the asymmetry comes out as 0.96, with Vzz at right angles to c, and 7Li's coupling and highest NQR line as 0.013 and 0.007 MHz. Only Vzz is given as a value, and it shows only that the gradient is near zero, since in a metal so small a one may be mostly the k-mesh's noise.", "Where the asymmetry is near 1, Vzz's sign and axis say little.", "The remaining notes are on the crystal's structure and ground state.", "The crystal lies 58 meV per atom above another structure of this formula, one from our own calculations in space group P2_1/c."]}, "run_times": {"this_property": ["r²SCAN single point with electric field gradients (10 atoms, 2,548 k-points): 14 s on 16 vCPUs (Intel Xeon).", "r²SCAN single point with electric field gradients (10 atoms, 1,296 k-points): 24 s on 4 vCPUs (Intel Xeon).", "Together these used 5.3 vCPU-minutes."]}}